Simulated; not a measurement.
{"formula": "GaCrF5", "space_group": "Immm", "property": "refractive index and optical absorption", "method": {"name": "r²SCAN+U by independent particles, moved to HSE06's gap, without excitons, local fields, phonons or spin–orbit coupling", "program": "dft", "known_error": "We have no test on magnets, and in our tests on 54 other crystals with direct gaps over 1.2 eV, it missed the refractive index measured below the gap by 3% on average."}, "notes": ["In a magnet one shift for all transitions is crude, and those within an ion's own shell, which colour many such crystals, are missing.", "The onsets share the error of HSE06's gap. In our tests on 44 magnetic insulators of 3d metals, HSE06 missed the measured gap, mostly an edge of absorption, by 0.7 eV on average, and was usually too wide.", "The remaining notes are on the crystal's structure and ground state.", "In our tests on five chlorides and bromides, the gap in r²SCAN with a U was up to 1.5 eV too narrow. We have tested no fluoride, whose gap may be several eV too narrow.", "r²SCAN+U can choose the wrong magnetic order, or give one to a crystal that really has none."], "caution": "Some of these results are doubtful; see the notes after them.", "structure": {"cell": {"a": 3.749, "b": 6.281, "c": 7.639}, "sites": [["Ga", "2a", 0, 0, 0], ["Cr", "2c", 0.5, 0.5, 0], ["F", "2b", 0, 0.5, 0.5], ["F", "4g", 0, 0.2997, 0], ["F", "4i", 0, 0, 0.2456]], "relaxed_in": "r²SCAN+U (U = 1 eV on Cr)", "starting_structure": "a calculated one from the Alexandria database"}, "values": {"refractive_index_at_long_wavelengths": 1.46, "electronic_permittivity": 2.13, "refractive_index_at_589_nm": 1.47, "refractive_index_at_589_nm_by_polarisation": {"along a": 1.46, "along b": 1.46, "along c": 1.47}, "birefringence_at_long_wavelengths": 0.009, "birefringence_at_589_nm": 0.008, "abbe_number": 75, "onset_of_direct_absorption_at_1_per_μm_eV": 5.5, "onset_above_band_gap_eV": 1.84, "onset_of_direct_absorption_at_10_per_μm_eV": 8.83, "direct_absorption_at_589_nm_per_μm": 0, "efficiency_of_an_ideal_solar_cell_0.5_μm_thick_by_direct_absorption_percent": 0.1}, "ground_state": {"method": "r²SCAN+U", "program": "dft", "energy_above_hull_meV_per_atom": 60, "magnetic_order": "antiferromagnetic"}, "notes_on_the_results": {"notes": ["Every transition is moved up by 1.79 eV, which makes the least direct gap 3.66 eV, as in HSE06. That is also its band gap.", "The transition across r²SCAN+U's least direct gap is forbidden or nearly so: its Kane energy 2|p|²/m is under 0.01 eV. No transition at that point up to 3.0 eV higher has a mean Kane energy of 1 eV.", "Direct absorption that is under 1 per μm, but can still matter in a thick piece, begins at the least direct gap of 3.66 eV.", "Some polarisation reaches 1 per μm at 3.96 eV, but from 4.21 to 4.89 eV none does, and only at 6.63 eV do they all. By axis, it is first reached at 5.14 eV along a, 4.02 eV along b and 6.63 eV along c. In between, the strongest absorption falls back to 0.00 per μm, at 4.38 eV.", "Up to 11 eV, the mean ε₂, smoothed by 0.1 eV, has peaks of 0.17 at 7.5 eV and 1.3 at 9.9 eV.", "A weaker band lies below the main absorption, and the onset at 1 per μm may be either's."]}, "run_times": {"this_property": ["HSE06 single point with band energies (14 atoms, 45 k-points, bands at 7 k-points, spin-polarised): 29 s on 16 vCPUs (AMD EPYC).", "r²SCAN+U single point with independent-particle optics (14 atoms, 250 k-points, 113 bands, k·p interpolation between the k-points, spin-polarised): 43 s on 16 vCPUs (AMD EPYC).", "r²SCAN+U single point with independent-particle optics (14 atoms, 250 k-points, 1 k-point for the optics, 30 empty bands, spin-polarised): 17 s on 16 vCPUs (AMD EPYC).", "Together these used 24 vCPU-minutes."]}}